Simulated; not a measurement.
{"formula": "Cu4SnP10", "space_group": "R3m", "property": "point defect", "of": {"defect": "Cu vacancy", "site": ["Cu", "9b", 0.1632, 0.8368, 0.2067]}, "method": {"name": "HSE06 supercell at one k-point, with the atoms held where r²SCAN left them after a search in PBEsol, and corrected for its size", "program": "VASP 6.6.1, with our DFT code for the band gap and the permittivities, and pydefect 0.10.1 for the correction", "known_error": "This sort of defect wasn't checked systematically, but donors' levels deeper than 0.1 eV were 0.3 eV from measured ones on average, and anion vacancies' 0.5 eV."}, "notes": ["Charges from +3 to −1 were calculated, in a supercell of 60 atoms whose images lie 10.3 Å apart. There, at one mean-value k-point, away from Γ, VASP relaxed twelve defect structures with PBEsol, and then, with r²SCAN, the best at each charge that the defect held. A relaxation stops, often at its first step in the second functional, once it is predicted to gain under 4 meV more in the first or 8 meV in the second, and that gain is counted. One that runs out of steps may have up to 50 meV left. The size correction (after Kumagai and Oba) uses a static permittivity of 15.1 to 16.4 by axis. Of two sites it is on the one that is lowest at a charge of +1, by 0.50 eV in PBEsol. Its other charges were started only there, and on another site its levels may differ.", "A shallow level's depth isn't the hybrid's own, since the model takes its mass and permittivity from the study in r²SCAN."], "caution": "Some of these results are doubtful; see the notes after them.", "values": {"host_band_gap_eV": 1.04, "stable_charges": [0, -1], "transition_levels": [{"charges": "0/-1", "above_valence_band_eV": 0.02, "below_conduction_band_eV": 1.02, "kind": "shallow acceptor"}]}, "structure": {"cell": {"a": 7.276, "c": 17.762}, "sites": [["Cu", "3a", 0, 0, 0], ["Cu", "9b", 0.1632, 0.8368, 0.2067], ["Sn", "3a", 0, 0, 0.4279], ["P", "3a", 0, 0, 0.873], ["P", "9b", 0.1631, 0.8369, 0.832], ["P", "9b", 0.1647, 0.8353, 0.7092], ["P", "9b", 0.1713, 0.8287, 0.3326]], "relaxed_in": "r²SCAN", "starting_structure": "a calculated one from the Materials Project"}, "ground_state": {"method": "r²SCAN", "program": "our DFT code", "energy_above_hull_meV_per_atom": 0, "magnetic_order": "none"}, "notes_on_the_results": {"notes": ["VASP then ran HSE06 on two of the defect's structures and on the perfect cell, with the atoms held. Those are the states that were stable in r²SCAN or might become so, and the hybrid hasn't tested any other charge. The valence-band top is the perfect cell's highest level, moved by r²SCAN's step from its k-point to the true top, and the gap of 1.0 eV is HSE06's by our DFT code. These values leave out spin–orbit coupling, which hardly changes the ground state's gap.", "As the Fermi level rises through the gap, the defect's charge goes from 0 to −1. (0/−1) is shallow: no deeper state of its hole was found, and a hydrogen-like model with a calculated band mass of 0.43 free-electron masses binds it by roughly 0.023 eV. No positive state was found to be stable in the gap.", "Counting from the valence-band top, the study from r²SCAN's energies, in the same gap, has (0/−1) shallow, about 0.023 eV from the valence-band top by a hydrogen-like model.", "At a charge of −1, its 3 nearest P (at first 2.23 Å away) move about 0.05 Å inwards.", "In HSE06 some of the charge is in a band at a charge of 0, so that state is left out.", "These further numbers aren't settled. A state at a charge of 0 isn't counted, since some of the charge is in a band. If it is counted, then by HSE06's own states, at 0 and −1, (0/−1) lies 0.27 eV above the valence-band top. The energy of so spread a hole depends on the cell. At its one k-point, the perfect crystal's highest filled level lies 0.15 eV below the valence-band top, and the hole gains up to 0.12 eV by exchange with itself.", "The remaining notes are on the crystal's structure and ground state.", "At its size, the gap in r²SCAN is typically 20 to 40% too narrow, by our tests, and can be under half the real one."]}, "run_times": {"this_property": ["Our DFT code, r²SCAN single point (15 atoms, 50 k-points): 9 s on 4 vCPUs (Intel Xeon Platinum 8488C).", "Our DFT code, HSE06 single point with band energies (15 atoms, 4×4×4 k-mesh, bands at 2 k-points): 75 s on 16 vCPUs (AMD EPYC).", "Our DFT code, r²SCAN single point with band energies (15 atoms, 4×4×4 k-mesh, bands at 4 k-points): 8 s on 4 vCPUs (AMD EPYC).", "Our DFT code, r²SCAN DFPT Γ-point phonons, permittivity and Born charges with their ground state (15 atoms, 108 k-points, 6×6×6 k-mesh for the density and further k-points of its own for the field's response): 2.6 min on 16 vCPUs (AMD EPYC).", "pydefect, finite-size charge corrections, 12 runs: 2 to 3 s each on 4 vCPUs, summing to 32 s.", "Its runs, timed or not, include those on the perfect crystal, and the semilocal search for the defect's structures."]}}